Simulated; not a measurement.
{"material": "amorphous SiO₂/largely crystalline HfO₂ with an oxide layer of 75% V and 25% W", "family": "dipole layers between amorphous silica and largely crystalline hafnia", "design": {"dopant": "W", "codopant": "V", "share": 75}, "added_cations_1e14_per_cm2": {"V": 5.44, "W": 1.81}, "method": "Learned potentials made this structure. NEP89 quenched the two films, and PET-MAD relaxed them, and then, with every mass set to 25 u, melted the middle of the stack at 5000 K, held it at 3200 K for 4.5 ps, cooled it to 1400 K in 9 ps and then to 100 K, and relaxed it. r²SCAN at 500 eV (PAW, Γ point, dipole correction) then relaxed it for up to 12 steps, towards 0.12 eV/Å. Atoms tagged 0 stayed where the potentials put them, and those tagged 2 moved as one body. The undoped stacks' and crystalline oxides' values were calculated beforehand in the DFT code, with the same PAW files. A threshold shift is the vacuum step of a blank, which is the same stack with a layer of HfO₂, less this stack's.", "check_against_measurements": "This method missed its check: for six elements, differences between mean shifts were 0.32 V off, where 0.25 was allowed and predicting no change gives 0.44. That supports a large change's direction, and not its size. The other quantities are unchecked. No measured shift was compared for V. No measured shift was compared for W.", "limits": "There is no silicon channel, gate metal or fixed charge, and the layer was put at the interface by hand. The potentials have no explicit long-range electrostatics. PET-MAD's energies favour large dipoles more than r²SCAN's do, so it probably exaggerates differences between layers. The slab's free faces can set its gap. The melt's height is fixed by an assumed volume for each oxide, which the added thickness mostly repeats.", "note": "This is one small glass. Its step scatters from glass to glass by 0.6 to 1.2 V, depending on the layer, so only the mean of many is a prediction. A state's shares are as the DFT code divides it among the atoms, and another division would give other shares.", "zero_of_the_shifts": "The blank only adds HfO₂ to HfO₂, which should shift nothing, yet its vacuum step lies 0.26 ± 0.05 V from that of the stack with no layer, for an unknown cause. So the zero of these shifts is unsure by about that much, and those from the blank were mostly more negative than the measured ones. This layer's mean shift is negative from the blank and positive from the stack with no layer, so the calculation doesn't show which way it moves a threshold.", "threshold_shift_of_all_cells_V": {"mean": -0.19, "standard_error": 0.072, "cells": 119, "mean_from_the_stack_with_no_layer": 0.081}, "r2SCAN": {"vacuum_step_hafnia_less_silica_eV": -1.696, "slab_gap_eV": 1.888, "highest_filled_state_shares": {"O": 0.97, "Si": 0.02, "Hf": 0.01, "V": 0.01, "W": 0.0}, "lowest_empty_state_shares": {"O": 0.25, "Si": 0.01, "Hf": 0.02, "V": 0.72, "W": 0.0}, "threshold_shift_V": 1.242, "largest_force_left_eV_per_angstrom": 0.066, "dopants": {"V": {"effective_coordination_number": 4.0, "oxygen_bond_angstrom": 1.733, "share_of_its_oxygens_on_Si": 0.29, "share_of_its_oxygens_on_Hf": 0.5}, "W": {"effective_coordination_number": 4.74, "oxygen_bond_angstrom": 1.857, "share_of_its_oxygens_on_Si": 0.0, "share_of_its_oxygens_on_Hf": 1.0}}, "Si_O_Si_bridges": 44, "oxygens_on_one_Si": 8, "O_O_bonds": 0}, "structure_from_the_learned_potentials": {"cell_angstrom": [10.5, 10.5, 30.0], "elements": "O O Si Si Si O O O Si O O Si O O Si O Si O Si Si O O O O O Si O Si O O O O Si O Si Si O O Si O O O O Si O O O O O O Si O O Si O O O O O O Si O Si O Si Si O O O Si Si O O O O O O O Hf O O Hf O Hf O Hf Hf O Hf O Hf Hf O O Hf O O O Hf O O O O O O Hf O O Hf O O Hf O O Hf O Hf O Hf O Hf Hf Hf O Hf O Hf O O O Hf O O O O O O O O O Hf O O Hf O V O O O O O O O O V V O V O W O V O O W O O O O O V O O", "tags": "11100011100110011011101000011110000000100010011110101111001111101011100022111121112122111221121122212221122111211111211112212211121212112211111211111111111111111111111111111", "positions_angstrom": [[5.904, 8.491, 9.973], [9.265, 0.71, 10.669], [1.152, 6.838, 11.025], [5.177, 0.056, 6.786], [10.236, 8.836, 7.172], [8.065, 0.122, 8.485], [4.24, 5.781, 15.414], [1.314, 0.206, 10.424], [3.765, 0.769, 13.516], [1.141, 4.42, 7.566], [4.697, 5.555, 5.606], [0.138, 5.946, 12.926], [4.299, 2.002, 12.57], [2.021, 5.082, 5.201], [1.091, 3.98, 5.999], [1.798, 8.289, 11.324], [5.045, 8.55, 13.98], [6.965, 6.523, 6.749], [9.044, 10.014, 9.61], [4.786, 4.598, 9.453], [1.316, 6.375, 9.479], [5.476, 10.496, 8.349], [7.921, 6.82, 9.109], [4.266, 1.364, 6.387], [8.49, 2.088, 6.756], [3.159, 6.142, 5.731], [2.283, 10.496, 5.416], [5.143, 9.892, 9.774], [9.896, 4.595, 13.34], [1.645, 5.775, 12.203], [4.955, 5.848, 10.507], [9.384, 10.019, 6.376], [2.674, 8.983, 5.929], [4.204, 9.258, 6.507], [2.622, 1.268, 6.399], [8.585, 3.684, 6.413], [8.774, 4.814, 7.593], [2.877, 6.382, 7.319], [2.56, 0.564, 9.479], [6.706, 0.15, 6.18], [2.934, 7.616, 5.048], [1.292, 8.655, 6.761], [0.029, 9.835, 12.517], [8.154, 0.487, 6.907], [1.854, 2.555, 5.821], [8.377, 8.9, 10.562], [3.198, 4.555, 9.129], [4.896, 10.107, 13.611], [5.317, 3.307, 10.315], [9.471, 7.399, 6.979], [4.67, 1.97, 10.985], [7.084, 4.106, 5.822], [7.038, 6.848, 11.622], [9.379, 0.46, 12.275], [3.309, 1.831, 10.116], [4.74, 7.581, 12.704], [10.009, 3.853, 5.566], [5.543, 4.683, 7.969], [7.106, 0.362, 15.604], [10.089, 6.728, 11.555], [7.326, 7.728, 10.304], [5.542, 5.144, 13.041], [1.464, 9.807, 11.782], [2.164, 1.002, 7.959], [5.528, 6.348, 11.956], [2.068, 5.464, 8.382], [0.334, 3.674, 18.882], [3.521, 9.745, 9.673], [5.535, 0.588, 10.808], [8.352, 6.4, 7.612], [6.032, 5.204, 6.496], [10.206, 9.215, 8.753], [9.368, 3.259, 23.308], [1.863, 10.12, 22.689], [2.498, 8.196, 21.145], [0.118, 4.61, 16.45], [7.776, 9.509, 18.188], [6.137, 5.537, 19.168], [3.305, 8.52, 23.138], [0.687, 6.505, 19.054], [7.643, 4.195, 21.309], [0.179, 7.981, 15.81], [9.947, 8.603, 24.952], [5.935, 3.398, 22.302], [1.893, 1.525, 24.614], [3.074, 1.483, 22.951], [9.424, 8.4, 18.915], [5.012, 5.542, 21.909], [7.357, 6.331, 17.428], [4.122, 3.302, 23.104], [8.68, 1.34, 23.103], [0.567, 10.482, 20.997], [10.283, 8.394, 20.788], [6.804, 4.676, 23.848], [5.937, 10.434, 22.103], [3.26, 8.637, 17.887], [9.759, 6.953, 23.067], [7.206, 7.666, 24.879], [5.93, 6.54, 23.927], [9.491, 10.398, 19.669], [9.874, 10.094, 22.813], [1.498, 3.475, 22.814], [1.974, 8.571, 24.768], [2.281, 1.563, 21.006], [10.268, 1.795, 21.365], [0.62, 6.846, 24.528], [1.717, 6.735, 22.829], [4.846, 1.569, 21.548], [4.116, 5.113, 19.81], [4.507, 7.402, 19.91], [1.886, 4.95, 24.837], [4.038, 1.766, 19.544], [7.515, 3.212, 13.235], [4.233, 10.02, 20.311], [7.211, 3.767, 19.452], [6.865, 9.209, 20.672], [8.713, 5.163, 23.069], [7.971, 7.07, 19.423], [1.03, 3.346, 20.729], [8.192, 4.527, 17.875], [0.709, 6.636, 21.029], [3.017, 5.096, 23.128], [0.505, 3.308, 24.508], [9.084, 7.265, 17.026], [8.376, 8.463, 23.474], [9.889, 1.343, 24.796], [6.397, 7.233, 20.673], [10.203, 4.962, 21.433], [7.572, 1.067, 21.134], [7.373, 10.256, 23.472], [1.51, 5.193, 17.685], [9.91, 5.134, 24.849], [8.013, 0.007, 13.014], [5.39, 8.311, 22.69], [7.448, 6.848, 22.404], [1.777, 10.027, 19.372], [3.935, 6.686, 24.189], [4.301, 10.444, 23.376], [5.347, 3.407, 20.169], [6.816, 2.059, 23.368], [9.653, 3.119, 17.225], [3.495, 5.79, 18.054], [5.892, 0.834, 19.07], [0.681, 10.193, 24.402], [6.84, 5.449, 15.667], [9.005, 3.125, 13.757], [5.056, 3.288, 15.214], [4.859, 2.692, 17.738], [3.982, 8.248, 15.231], [2.64, 3.569, 16.569], [5.456, 7.283, 17.188], [2.875, 3.471, 19.453], [0.391, 1.283, 17.281], [8.932, 2.694, 15.442], [5.475, 4.901, 14.785], [7.721, 9.782, 14.62], [9.893, 1.846, 12.933], [3.351, 8.763, 19.708], [0.357, 8.986, 17.683], [1.558, 10.458, 17.39], [0.159, 6.932, 14.183], [3.879, 2.519, 16.336], [3.106, 0.967, 17.716], [3.422, 1.329, 14.997], [7.606, 0.406, 19.332], [6.573, 8.36, 14.496], [2.422, 5.235, 21.065], [1.874, 6.861, 16.478], [9.254, 9.298, 15.2], [1.598, 9.72, 15.769], [3.82, 7.316, 16.705], [8.188, 2.065, 18.624], [2.54, 0.005, 12.759]]}, "structure_after_r2SCAN": {"cell_angstrom": [10.5, 10.5, 30.0], "elements": "O O Si Si Si O O O Si O O Si O O Si O Si O Si Si O O O O O Si O Si O O O O Si O Si Si O O Si O O O O Si O O O O O O Si O O Si O O O O O O Si O Si O Si Si O O O Si Si O O O O O O O Hf O O Hf O Hf O Hf Hf O Hf O Hf Hf O O Hf O O O Hf O O O O O O Hf O O Hf O O Hf O O Hf O Hf O Hf O Hf Hf Hf O Hf O Hf O O O Hf O O O O O O O O O Hf O O Hf O V O O O O O O O O V V O V O W O V O O W O O O O O V O O", "tags": "11100011100110011011101000011110000000100010011110101111001111101011100022111121112122111221121122212221122111211111211112212211121212112211111211111111111111111111111111111", "positions_angstrom": [[5.91, 8.462, 9.961], [9.307, 0.703, 10.662], [1.073, 6.8, 10.981], [5.177, 0.056, 6.786], [10.236, 8.836, 7.172], [8.065, 0.122, 8.485], [4.273, 5.644, 15.3], [1.328, 0.142, 10.404], [3.829, 0.677, 13.443], [1.141, 4.42, 7.566], [4.697, 5.555, 5.606], [-0.09, 5.882, 12.77], [4.323, 1.951, 12.547], [2.021, 5.082, 5.201], [1.091, 3.98, 5.999], [1.794, 8.201, 11.342], [5.118, 8.477, 13.912], [6.965, 6.523, 6.749], [9.048, 10.016, 9.6], [4.783, 4.569, 9.429], [1.284, 6.383, 9.439], [5.476, 10.496, 8.349], [7.935, 6.821, 9.105], [4.266, 1.364, 6.387], [8.49, 2.088, 6.756], [3.159, 6.142, 5.731], [2.283, 10.496, 5.416], [5.148, 9.86, 9.757], [9.525, 4.599, 13.105], [1.438, 5.656, 12.124], [4.988, 5.823, 10.464], [9.384, 10.019, 6.376], [2.674, 8.983, 5.929], [4.204, 9.258, 6.507], [2.622, 1.268, 6.399], [8.585, 3.684, 6.413], [8.774, 4.814, 7.593], [2.877, 6.382, 7.319], [2.568, 0.53, 9.462], [6.706, 0.15, 6.18], [2.934, 7.616, 5.048], [1.292, 8.655, 6.761], [0.078, 9.81, 12.512], [8.154, 0.487, 6.907], [1.854, 2.555, 5.821], [8.363, 8.923, 10.56], [3.189, 4.558, 9.145], [4.978, 10.03, 13.53], [5.319, 3.272, 10.278], [9.471, 7.399, 6.979], [4.687, 1.936, 10.959], [7.084, 4.106, 5.822], [7.078, 6.824, 11.603], [9.433, 0.432, 12.26], [3.314, 1.787, 10.117], [4.772, 7.489, 12.667], [10.009, 3.853, 5.566], [5.543, 4.683, 7.969], [7.107, 0.283, 15.567], [9.984, 6.77, 11.427], [7.344, 7.727, 10.292], [5.616, 5.04, 12.94], [1.499, 9.739, 11.749], [2.164, 1.002, 7.959], [5.578, 6.288, 11.9], [2.068, 5.464, 8.382], [0.442, 3.555, 18.705], [3.527, 9.707, 9.654], [5.544, 0.549, 10.795], [8.352, 6.4, 7.612], [6.032, 5.204, 6.496], [10.206, 9.215, 8.753], [9.474, 3.058, 23.13], [1.969, 9.919, 22.512], [2.597, 7.994, 20.969], [0.22, 4.386, 16.211], [7.896, 9.293, 18.016], [6.218, 5.337, 18.98], [3.411, 8.319, 22.96], [0.672, 6.403, 18.861], [7.75, 3.998, 21.114], [0.216, 7.888, 15.636], [10.053, 8.403, 24.775], [6.05, 3.198, 22.134], [1.999, 1.324, 24.437], [3.18, 1.282, 22.774], [9.575, 8.165, 18.774], [5.113, 5.354, 21.732], [7.472, 6.155, 17.279], [4.228, 3.101, 22.926], [8.786, 1.14, 22.926], [0.677, 10.286, 20.829], [10.39, 8.196, 20.666], [6.91, 4.475, 23.671], [6.044, 10.226, 21.928], [3.332, 8.461, 17.733], [9.865, 6.753, 22.889], [7.312, 7.466, 24.702], [6.036, 6.339, 23.75], [9.592, 10.176, 19.522], [9.98, 9.894, 22.635], [1.604, 3.275, 22.637], [2.08, 8.37, 24.59], [2.388, 1.341, 20.838], [10.385, 1.603, 21.18], [0.726, 6.645, 24.35], [1.823, 6.534, 22.652], [4.963, 1.369, 21.397], [4.205, 4.903, 19.62], [4.61, 7.234, 19.727], [1.992, 4.75, 24.66], [4.166, 1.559, 19.397], [7.402, 2.884, 13.068], [4.337, 9.837, 20.155], [7.299, 3.555, 19.262], [6.964, 9.0, 20.492], [8.819, 4.962, 22.891], [8.058, 6.884, 19.251], [1.136, 3.148, 20.539], [8.307, 4.364, 17.725], [0.815, 6.436, 20.855], [3.123, 4.895, 22.951], [0.611, 3.107, 24.331], [9.2, 7.076, 16.867], [8.482, 8.262, 23.297], [9.995, 1.142, 24.618], [6.482, 7.028, 20.499], [10.321, 4.767, 21.265], [7.676, 0.856, 20.964], [7.479, 10.056, 23.294], [1.53, 5.102, 17.458], [10.016, 4.933, 24.671], [8.071, -0.037, 12.997], [5.496, 8.11, 22.513], [7.551, 6.652, 22.228], [1.879, 9.812, 19.208], [4.041, 6.486, 24.012], [4.407, 10.243, 23.198], [5.462, 3.204, 20.022], [6.934, 1.865, 23.199], [9.748, 2.942, 17.042], [3.505, 5.637, 17.918], [6.005, 0.618, 18.892], [0.787, 9.992, 24.224], [6.888, 5.288, 15.522], [8.869, 3.042, 13.639], [5.107, 3.144, 15.101], [4.97, 2.552, 17.63], [4.054, 8.154, 15.141], [2.721, 3.418, 16.483], [5.532, 7.099, 17.034], [2.999, 3.248, 19.36], [0.503, 1.147, 17.094], [8.804, 2.656, 15.334], [5.511, 4.756, 14.667], [7.762, 9.723, 14.584], [9.925, 1.83, 12.924], [3.444, 8.588, 19.544], [0.42, 8.895, 17.509], [1.659, 10.304, 17.209], [-0.032, 6.828, 14.056], [3.955, 2.371, 16.246], [3.2, 0.807, 17.604], [3.472, 1.179, 14.941], [7.719, 0.183, 19.153], [6.645, 8.283, 14.427], [2.515, 5.068, 20.87], [1.882, 6.74, 16.279], [9.296, 9.279, 15.184], [1.705, 9.597, 15.585], [3.91, 7.152, 16.567], [8.306, 1.861, 18.463], [2.61, -0.096, 12.704]]}, "run_times": ["melt and quench of 2 cells with the learned potential PET-MAD, 64 runs (173 atoms): 3,516 to 6,441 s each on 4 vCPUs (AMD EPYC).", "r²SCAN relaxation, 128 runs (173 atoms): 107 to 1,546 s each on 16 vCPUs (AMD EPYC, Intel Xeon).", "HSE06 single point, 4 runs (173 atoms): 647 to 3,188 s each on 16 vCPUs (AMD EPYC, Intel Xeon)."]}